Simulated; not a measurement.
{"step": "MoOBr2* → MoOBr* + Br*", "covered_by": "O*, 16 in the cell, or 11.8 a nm²", "face": "Mo₃Si(110)", "about": "Part of a network of reactions for the thermal atomic layer deposition of Mo3Si on itself. The slab was cut from the crystal at rev-vdW-DF2's lattice (a = 4.891 Å), and is 6.7 Å thick, with its lowest 44% of atoms held and Si outermost. In rev-vdW-DF2 it had the lowest surface energy of 15 endings of 5 low-index faces that aren't polar, each in its smallest cell, at chemical potentials midway between those of the film's equilibria with its two neighbouring solids. In rev-vdW-DF2's tests of this slab with Cl, CO and an adatom, a finer k-mesh than the energies' moved an energy of adsorption by up to 0.008 eV (0.5%), a wider cell (where the site was the same) by 0.005 eV (0.3%), and more held layers by 0.05 eV (3.1%), where the percentages are of those energies' mean size.", "method": "Plane-wave PAW DFT in our DFT code. rev-vdW-DF2 made the structures and vibrations, from starts that learned potentials proposed, and r²SCAN+rVV10, optB88-vdW and RPBE are single points on those structures. optB88-vdW is close kin to rev-vdW-DF2, so their agreement shows little. RPBE has no dispersion, so it binds large fragments too weakly, to the slab and to each other. A star marks what is adsorbed. Energies are electronic, with no zero-point energy unless they say so. PET-MAD ran with D3 dispersion. The slab is Mo48Si24, with its lowest 32 atoms held, in a cell of 1.35 nm² by 22.5 Å, with a dipole correction. Its k-mesh is 2×2 shifted for structures and 3×3 shifted for energies, which are extrapolated from a Gaussian smearing of 0.2 eV. Each energy had a search for lower electronic states. rev-vdW-DF2's also tested for a magnet, and the other methods have spin only where it found one. In a bond or a structure the slab's atoms are marked (s) and the layer's (l), and z is from the slab's highest atom under the layer alone. Atoms count as bonded within 1.22 times the sum of their covalent radii plus 0.1 Å, and hollows of different stacking aren't told apart. Wavenumbers are with the slab held still, so by the reduced mass the stretch of a bond to one of its atoms is too low, by up to about half where that atom is much the lighter. The layer is held still too, so the stretch of a heavy atom's bond to one of its light atoms can be several times too low. The layer's copies are spectators, and whatever the equation names is added to them. Every structure has that same count, which stay whole on the slab but are arranged anew, and its energy is taken against the layer alone, as its own search arranged it, which needn't be the lowest way. What is added can squeeze the spectators into the rest of a small cell, which can cost more than on a wide face at this coverage. Only a metal atom that is added, bare or in a complex, may bond to spectators, and not if one of its ligands is their like. Any other bond to one counts as another species, and so as another step. Whether such a layer would form, or last at a process's temperature, isn't tested here. Each reactant and product is at its lowest found, in a cell of its own with the whole layer.", "the_layer_alone_in_rev-vdW-DF2": {"copies_by_their_bonds": {"O to 2 Mo and 1 Si": 14, "O to 2 Si": 2}, "it_rebuilds_the_face": "It moves atoms of the slab by up to about 1.1 Å."}, "search": "The learned potential PET-MAD began 18 scans and 40 guesses with the bonds half made, tried tops in 64 further arrangements of the spectators, and refined the lowest. DFT tried 2 of its lowest paths, and a lower one may exist. Moves between sites, of the spectators too, are taken to be faster than the step.", "known_errors": ["Against 15 barriers of small molecules on Ru, Rh, Ir and NiAl, derived from measurements (three are those of functionals that match molecular beams, one of them RPBE), the mean absolute error was 0.41 eV (46% of the mean size) in rev-vdW-DF2, 0.50 (55%) in r²SCAN+rVV10, 0.35 (39%) in optB88-vdW and 0.16 (18%) in RPBE. On average rev-vdW-DF2 put the 7 from the gas 0.56 eV (77%) too low, the 5 splittings on the surface 0.29 eV (31%) too low and the 3 recombinations 0.28 eV (22%) too high. In rev-vdW-DF2, 29 differences between them of over 0.2 eV (0.87 on average) were 58% off, and 86% had the right sign. So rev-vdW-DF2 missed our pass mark (0.2 eV and 25%, with differences under 50% off and 85% right in sign). RPBE met it. Trends between faces are barely tested. No measured case had a halogen, a precursor or a large ligand, or was on Mo or a silicide.", "In all 26 whole reactions that were checked against tabulated enthalpies (of metal halides, carbonyls and RuO₄), all four methods put the way from the gaseous precursor to the film too far uphill, by a mean 1.6 to 1.9 eV a molecule (47% to 57% of the mean size). Their spread doesn't show this error, and how it's shared among the steps is unknown.", "That check is of clean faces. Among spectators only two values were checked, water's binding among O on Ru and CO's barrier to burning among O on Rh (with 0.44 of a layer, against the measured 0.5), and the mean absolute error was 0.18 eV (20% of the mean size) in rev-vdW-DF2, 0.33 (37%) in r²SCAN+rVV10, 0.18 (21%) in optB88-vdW and 0.27 (30%) in RPBE. These are too few for a pass.", "A lower arrangement may exist. A fragment that is no step's reactant has seldom had such a start.", "Of 161 random states and tops on covered faces, a search twice as long from another seed found one lower by over 0.1 eV for 29 (18%), by 1.12 eV at most, and only a higher one for 25. It found one for 1 of the 2 that had none.", "In 14 random cases with no spin in the narrower cells, VASP's r²SCAN+rVV10 gave the saddles' heights over their two ends within 0.008 eV of this program's on average (1.0% of their mean size), and 0.04 eV at worst."], "outcome": "The top is a saddle that was converged on DFT's forces, with a negative curvature along its mode. DFT relaxations from its two sides gave the structures before and after it. Those could stop at 0.05 eV/Å, so either may be a shelf and no true minimum.", "top_above_the_reactants_eV": {"covered": {"rev-vdW-DF2": 0.18, "r²SCAN+rVV10": 0.22, "optB88-vdW": 0.1, "RPBE": 0.08, "range": "0.14 eV, 97% of their mean size (0.12 eV without RPBE)"}, "clean": {"rev-vdW-DF2": 0.21, "r²SCAN+rVV10": 0.2, "optB88-vdW": 0.17, "RPBE": -0.04}}, "top_above_the_products_eV": {"covered": {"rev-vdW-DF2": 1.02, "r²SCAN+rVV10": 1.16, "optB88-vdW": 0.93, "RPBE": 0.97, "range": "0.23 eV, 23% of their mean size (0.23 eV without RPBE)"}, "clean": {"rev-vdW-DF2": 0.08, "r²SCAN+rVV10": 0.12, "optB88-vdW": 0.06, "RPBE": 0.15}}, "reaction_energy_eV": {"covered": {"rev-vdW-DF2": -0.84, "r²SCAN+rVV10": -0.94, "optB88-vdW": -0.83, "RPBE": -0.89, "range": "0.11 eV, 13% of their mean size (0.11 eV without RPBE)", "signs": "agree"}, "clean": {"rev-vdW-DF2": 0.13, "r²SCAN+rVV10": 0.08, "optB88-vdW": 0.11, "RPBE": -0.19}}, "rise_of_the_top_from_the_clean_face_eV": {"r²SCAN+rVV10": 1.32, "optB88-vdW": 1.46, "RPBE": 1.91, "signs": "agree"}, "rates": {"about": "By transition-state theory, at kT/h over the highest in free energy of the top and the two sides, with no tunnelling, diffusion or count of equivalent paths. Where two fragments meet, a constant is per site, and is to be multiplied by both coverages. The adsorbate's atoms vibrate harmonically on a rigid slab, with imaginary modes and those under 50 cm⁻¹ raised to that, which understates the entropy of what is loosely bound. They leave out the layer's own vibrations and the entropy of its arrangements.", "°C": [200, 300, 400], "forward": {"rev-vdW-DF2_zero_point_change_to_the_top_eV": -0.01, "rev-vdW-DF2_prefactor_over_the_top_at_300_°C_per_s": "2.3e+12", "log10_rate_constant_per_s": {"rev-vdW-DF2": [10.5, 10.8, 11.0], "r²SCAN+rVV10": [10.0, 10.4, 10.7], "optB88-vdW": [11.4, 11.5, 11.7], "RPBE": [11.6, 11.7, 11.8], "range": [1.6, 1.3, 1.1], "range_without_RPBE": [1.4, 1.1, 1.0]}}, "backward": {"rev-vdW-DF2_zero_point_change_to_the_top_eV": -0.01, "rev-vdW-DF2_prefactor_over_the_top_at_300_°C_per_s": "2.0e+12", "log10_rate_constant_per_s": {"rev-vdW-DF2": [1.5, 3.4, 4.8], "r²SCAN+rVV10": [0.0, 2.2, 3.7], "optB88-vdW": [2.5, 4.2, 5.4], "RPBE": [2.0, 3.8, 5.1], "range": [2.5, 2.0, 1.7], "range_without_RPBE": [2.5, 2.0, 1.7]}}}, "in_rev-vdW-DF2": {"apart": {"MoOBr2*": "Mo to 3 Mo and 2 Si; Br to 1 Si; O to 1 Mo and 1 Si", "MoOBr*": "Mo to 3 Mo and 3 Si; O to 1 Mo and 1 Si", "Br*": "Br to 1 Si"}, "along_the_path": {"before": {"eV_against_the_top_on_the_structures_mesh": -0.17, "parting_Mo1–Br3_Å": 2.62, "bonded": "Mo to 3 Mo and 2 Si; Br to 1 Si; O to 1 Mo and 1 Si"}, "top": {"eV_against_the_top_on_the_structures_mesh": 0.0, "parting_Mo1–Br3_Å": 3.27, "bonded": "Mo to 3 Mo and 2 Si; Br to 1 Si; O to 1 Mo and 1 Si"}, "after": {"eV_against_the_top_on_the_structures_mesh": -0.18, "parting_Mo1–Br3_Å": 4.09, "bonded": "Mo to 3 Mo and 2 Si; Br to 1 Si; O to 1 Mo and 1 Si"}}, "at_the_top": {"bonds_to_the_slab_Å": {"Mo1–Si(s)": [2.32, 2.44], "Mo1–Mo(s)": [2.94, 3.15, 3.17], "Br3–Si(s)": [2.27], "O4–Si(s)": [1.7], "O4–Mo(s)": [2.53]}, "own_bonds_Å": {"Mo1–Br2": 2.44, "Mo1–O4": 1.91}, "bader_charge_e": -1.46, "bader_charges_e": {"Mo1": 0.78, "Br2": -0.38, "Br3": -0.57, "O4": -1.29}, "work_function_eV": {"the_layer_alone": 5.89, "with_it": 5.9}, "wavenumbers_cm-1": "10 35 53 71 94 150 192 216 233 271 430 706", "to_the_nearest_spectators_Å": ["O4–O(l) 2.50", "O4–O(l) 2.81", "O4–O(l) 3.02"], "structure_Å": "Mo1 0.00 0.00 0.65; Br2 -1.04 -1.21 2.50; Br3 2.51 -0.13 2.74; O4 -0.56 1.82 0.64; Mo(s) 0.74 -0.60 -2.13; Mo(s) -1.26 0.79 -2.15; Mo(s) 1.27 2.34 -1.03; Si(s) 2.43 0.16 0.49; Si(s) -1.37 -1.33 -0.67; Si(s) -2.01 2.48 0.03; O(l) -1.57 4.07 0.22; O(l) -3.35 2.02 0.96; O(l) 1.47 4.03 0.29"}}, "notes": ["Where a top lies below the reactants or the products, the barrier is only the rise to the higher of those."], "doubts": ["Some of these results are doubtful; see the notes after them."], "notes_on_the_results": {"doubts": ["MoOBr2*, with the layer, moves an atom of the slab by about 1.14 Å, so it doesn't simply lie on the face as that was cut.", "MoOBr*, with the layer, moves an atom of the slab by about 1.07 Å, so it doesn't simply lie on the face as that was cut.", "Br*, with the layer, moves an atom of the slab by about 1.1 Å, so it doesn't simply lie on the face as that was cut.", "On a rigid slab the saddle has no imaginary mode, so its lowest one is left out of the rates.", "The top, with the layer, moves an atom of the slab by about 1.15 Å, so it doesn't simply lie on the face as that was cut."]}, "run_times": ["a search for a fragment's layers with the learned potential PET-MAD (104 atoms): 3,660 s on 16 vCPUs (AMD EPYC).", "anneals by molecular dynamics, and relaxations with a learned potential, and not DFT (88 atoms): 90 s on one shared H100.", "relaxations with a learned potential, and not DFT (88 atoms): 2 s on one shared H100.", "rev-vdW-DF2 relaxation of a slab in our DFT code, 5 runs (88 atoms): 62 to 142 s each on 16 vCPUs (AMD EPYC).", "rev-vdW-DF2 single point on a slab in our DFT code, with a search for lower electronic states, 3 runs (88 to 92 atoms): 33 to 735 s each on 16 vCPUs (AMD EPYC, Intel Xeon).", "a search for a fragment's poses with the learned potential PET-MAD (76 atoms): 520 s on 16 vCPUs (AMD EPYC).", "a search for a step's saddles with the learned potential PET-MAD, 2 runs (76 to 92 atoms): 722 to 1,598 s each on 16 vCPUs (AMD EPYC, Intel Xeon).", "a search for a fragment's poses among spectators with the learned potential PET-MAD (92 atoms): 807 s on 16 vCPUs (AMD EPYC).", "rev-vdW-DF2 search for a saddle and its ends in our DFT code, with the learned potential PET-MAD choosing the steps (92 atoms): 1,268 s on 16 vCPUs (Intel Xeon).", "r²SCAN+rVV10 single point on a slab in our DFT code, with a search for lower electronic states, 2 runs (88 to 92 atoms): 220 to 978 s each on 16 vCPUs (AMD EPYC, Intel Xeon).", "optB88-vdW single point on a slab in our DFT code, with a search for lower electronic states, 2 runs (88 to 92 atoms): 63 to 65 s each on 16 vCPUs (AMD EPYC).", "RPBE single point on a slab in our DFT code, with a search for lower electronic states, 2 runs (88 to 92 atoms): 64 to 72 s each on 16 vCPUs (AMD EPYC, Intel Xeon).", "rev-vdW-DF2 force constants of an adsorbate by finite differences in our DFT code (92 atoms): 420 s on 16 vCPUs (AMD EPYC)."]}